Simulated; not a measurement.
{"formula": "Li2ZnGe", "space_group": "F-43m", "property": "the gap and the moments in a hybrid functional", "method": {"name": "a hybrid functional, starting from the crystal as relaxed in r²SCAN", "program": "dft", "settings": {"hybrid": "r2SCANh"}, "run_in": "r²SCANh", "as_run": ["The DFT code calculated the crystal as relaxed in r²SCAN, with no atom moved, in r²SCANh, which has 10% exact exchange at every range, with the rest of exchange and correlation from r²SCAN."], "in_general": "Bands and any moments are made self-consistent in the hybrid from the ground state's magnetic order, with atoms held and without spin–orbit coupling. The less a crystal screens, the more exact exchange it needs. In our tests against 125 nonmagnetic solids' measured gaps, HSE06 was mostly nearer where PBE0 gave under 5 eV, which averaged 0.5 too wide. PBE0 was nearer above. Beyond 6.5 eV both fell short. The DFT code gives the levels and the moments, and our own scripts find the band edges among them."}, "notes": ["The DFT code calculated the crystal as relaxed in r²SCAN, with no atom moved, in r²SCANh, which has 10% exact exchange at every range, with the rest of exchange and correlation from r²SCAN."], "values": {"band_gap_by_r²SCANh_in_eV": 0.61}, "structure": {"cell": {"a": 6.099}, "sites": [["Li", "4a", 0, 0, 0], ["Li", "4c", 0.25, 0.25, 0.25], ["Zn", "4b", 0.5, 0.5, 0.5], ["Ge", "4d", 0.75, 0.75, 0.75]], "relaxed_in": "r²SCAN", "starting_structure": "a measured one from the Crystallography Open Database"}, "notes_on_the_results": {"notes": ["Band gap (r²SCANh): 0.61 eV, indirect, from Γ to X. The least direct gap is 1.41 eV, at Γ. r²SCAN's own gap is 0.29 eV, and its least direct gap is 0.97 eV."]}, "run_times": {"this_calculation": ["r²SCANh single point (4 atoms, 7×7×7 k-mesh): 7 s on 16 vCPUs (AMD EPYC).", "r²SCANh single point with band energies, 2 runs (4 atoms, 7×7×7 k-mesh): 25 s (bands at 2 k-points) and 29 s (bands at 3 k-points) on 16 vCPUs (AMD EPYC).", "Together these used 16 vCPU-minutes."]}}